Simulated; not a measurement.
{"formula": "Cs2MgSnS4", "space_group": "I-4", "property": "electric field gradients and quadrupole couplings", "method": {"name": "r²SCAN+rVV10", "program": "dft", "known_error": "In our tests on 74 crystals, 83 quadrupole couplings of various elements lay typically 10% from the measured ones, and within 25% four times in five, though small ones can be far off."}, "notes": ["The gradients are for atoms at rest. Vzz is the tensor's principal value of largest size. A coupling is the size of eQVzz/h, for the isotope's tabulated quadrupole moment Q (Stone, IAEA, INDC(NDS)-0833, 2021). A site's number counts its element's sites in the structure's order.", "Spin–orbit coupling is left out, which can move the gradients at and beside Sn. In our tests it moved some heavy elements' by next to nothing, and Bi's in Bi₂Se₃ by over half.", "The remaining notes are on the crystal's structure and ground state.", "The gap in r²SCAN+rVV10 is typically 20 to 30% too narrow, by our tests."], "values": {"sites": {"Cs1": {"Vzz_1e21_V_per_m2": 7.09, "asymmetry": 0.0, "isotope": "133Cs", "quadrupole_coupling_size_MHz": 0.588, "highest_NQR_line_MHz": 0.126}, "Cs2": {"Vzz_1e21_V_per_m2": 0.195, "asymmetry": 0.0, "isotope": "133Cs", "quadrupole_coupling_size_MHz": 0.016, "highest_NQR_line_MHz": 0.003}, "Mg": {"Vzz_1e21_V_per_m2": 1.66, "asymmetry": 0.0, "Vzz_axis": "along c", "isotope": "25Mg", "quadrupole_coupling_size_MHz": 7.98, "highest_NQR_line_MHz": 2.39}, "Sn": {"Vzz_1e21_V_per_m2": 5.61, "asymmetry": 0.0}, "S": {"Vzz_1e21_V_per_m2": 13.7, "asymmetry": 0.05, "isotope": "33S", "quadrupole_coupling_size_MHz": 22.9, "highest_NQR_line_MHz": 11.5}}}, "structure": {"cell": {"a": 7.541, "c": 8.73}, "sites": [["Cs", "2a", 0, 0, 0], ["Cs", "2c", 0, 0.5, 0.25], ["Mg", "2b", 0, 0, 0.5], ["Sn", "2d", 0, 0.5, 0.75], ["S", "8g", 0.1397, 0.2614, 0.613]], "relaxed_in": "r²SCAN+rVV10", "starting_structure": "a calculated one from the Alexandria database"}, "ground_state": {"method": "r²SCAN+rVV10", "program": "dft", "energy_above_hull_meV_per_atom": 36, "magnetic_order": "none"}, "run_times": {"this_property": ["r²SCAN+rVV10 single point with electric field gradients (8 atoms, 192 k-points): 21 s on 4 vCPUs (Intel Xeon)."]}}